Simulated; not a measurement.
{"material": "amorphous B₀.₉P₀.₁O₁.₆ on Ge₇Sn", "family": "amorphous insulators on silicon, germanium and other cubic channels", "design": {"channel": "Ge7Sn", "host": "B", "guest": "P", "share": 0.1, "nitrogen": 0}, "what": "one periodic stack of amorphous B₀.₉P₀.₁O₁.₆ and Ge₇Sn(001), with two interfaces", "formula": "Sn12B56Ge76O115P6", "method": "A stack is periodic, with two abrupt interfaces on Ge₇Sn(001), and has no native oxide, interlayer, hydrogen or fixed charge. The insulator has just enough extra anions to take the electrons of the faces' cut bonds. The channel is an unstrained, ordered cell of eight atoms, and not a random alloy. The insulator was melted and quenched between the faces by the learned potential PET-MAD, with every mass set to 25 u, under restraints that keep the channel whole, its back bonds free of anions, the anions apart and the film unpolarised. Then r²SCAN relaxed it for up to about eight steps at one k-point, with the channel's inner planes held, and lined up the two sides by the potentials at their atoms. The insulator's edges are medians over 5 cells of the glass alone, which PET-MAD quenched and r²SCAN relaxed. They are from PBE0 with 1/ε∞ of exact exchange, in one snapshot of PET-MAD's zero-point and 300 K vibrations. The channel's edges are HSE06's at r²SCAN's lattice, with the valence edge raised as spin–orbit coupling raises r²SCAN's. The code is our DFT code, but for the channel's lattice and spin–orbit shift and the glass's ε∞, which are VASP's.", "check_against_measurements": {"summary": "This method failed its check, against internal photoemission from one group on 12 channels and photoemission from seven groups on silicon. Between channels, a change in the insulator's conduction edge over the channel's valence edge was 0.68 eV off (root mean square), where 0.5 was allowed and predicting no change gives 0.70. A change of insulator was 0.69 eV off for electrons, against 0.64, and 0.87 for holes, against 0.92. Without silica, both were about twice as far off as predicting no change. Against internal photoemission, the conduction edges of insulators other than silica lay 0.5 eV too low on silicon, on average, and 0.5 eV too high on germanium. Barriers for holes were 0.7 eV too high on average, and Al₂O₃'s and HfO₂'s on silicon 0.9 to 2.3 eV too high. Nine of the alloy channels weren't compared, SiGe among them. The channel's gap, which the barrier for electrons subtracts, is unchecked, as are the density, the permittivity and the bonds.", "properties": {}}, "caveats": ["The potential feels no long-range field, and it sets where the ions near the interface end up, and so the interface's dipole. Melting eight pairs again in r²SCAN moved their mean barriers by up to 0.7 eV, and the standard errors leave that out.", "A stack has a gap if r²SCAN gives it over 0.3 eV at its one k-point. The others are averaged in, and the mean is unsound if they are the majority.", "By our own rule, a cell is partly crystallised if its cations' strongest Bragg peak is over half a perfect crystal's. Glassy ones have 0.15 to 0.4 of it, and some lie between.", "The hybrid's gaps of these glasses can miss those of real films by about 2 eV either way. Silica's is 9.9 eV against a measured 8.9 (Afanas'ev and Stesmans, 2000)."], "caution": "Some of these results are doubtful; see the notes after them.", "this_stack": {"electron_barrier_ev": 6.26, "hole_barrier_ev": 4.233, "r2scan_gap_at_one_k_point_ev": 0.038}, "mean_of_all_stacks": {"electron_barrier_ev": 4.741, "hole_barrier_ev": 5.752, "percent_with_a_gap": 70.0}, "partly_crystallised": false, "strongest_bragg_peak_of_the_cations": 0.205, "mean_atom_of_the_channel_faces": {"bonds_to_insulator_anions": 2.062, "bonds_to_insulator_cations": 0.0, "bonds_along_the_face": 0.0, "share_with_under_four_bonds": 0.125}, "largest_force_left_ev_angstrom": 0.408, "quench_ps": 13.8, "structure_from_learned_potential": {"lattice_angstrom": [[11.592, 0.0, 0.0], [0.0, 11.592, 0.0], [0.0, 0.0, 38.191]], "sites_fractional": [["Ge", 0.041, 0.9957, 0.3911], ["Ge", 0.237, 0.195, 0.3995], ["Ge", 0.0269, 0.5217, 0.3823], ["Ge", 0.2283, 0.7269, 0.3805], ["Ge", 0.5523, 0.0428, 0.3828], ["Ge", 0.7421, 0.2606, 0.3762], ["Ge", 0.5189, 0.4984, 0.3788], ["Ge", 0.7058, 0.7344, 0.394], ["Ge", 0.1375, 0.364, 0.3471], ["Sn", 0.373, 0.1305, 0.3455], ["Ge", 0.1305, 0.8734, 0.3429], ["Sn", 0.3737, 0.6175, 0.3414], ["Ge", 0.6243, 0.3754, 0.3365], ["Sn", 0.891, 0.1152, 0.3488], ["Ge", 0.6321, 0.873, 0.3454], ["Sn", 0.8634, 0.6409, 0.3479], ["Ge", 0.0075, 0.2547, 0.3062], ["Ge", 0.2496, 0.9973, 0.3044], ["Ge", 0.0011, 0.7548, 0.305], ["Ge", 0.2403, 0.489, 0.3039], ["Ge", 0.4984, 0.2526, 0.3023], ["Ge", 0.7508, 0.9977, 0.306], ["Ge", 0.5031, 0.7579, 0.3051], ["Ge", 0.7527, 0.5031, 0.3037], ["Ge", 0.125, 0.125, 0.2668], ["Ge", 0.375, 0.375, 0.2668], ["Ge", 0.125, 0.625, 0.2668], ["Ge", 0.375, 0.875, 0.2668], ["Ge", 0.625, 0.125, 0.2668], ["Ge", 0.875, 0.375, 0.2668], ["Ge", 0.625, 0.625, 0.2668], ["Ge", 0.875, 0.875, 0.2668], ["Ge", 0.0041, 0.9959, 0.2302], ["Ge", 0.2459, 0.2541, 0.2302], ["Ge", 0.0041, 0.4959, 0.2302], ["Ge", 0.2459, 0.7541, 0.2302], ["Ge", 0.5041, 0.9959, 0.2302], ["Ge", 0.7459, 0.2541, 0.2302], ["Ge", 0.5041, 0.4959, 0.2302], ["Ge", 0.7459, 0.7541, 0.2302], ["Ge", 0.125, 0.375, 0.191], ["Sn", 0.375, 0.125, 0.191], ["Ge", 0.125, 0.875, 0.191], ["Sn", 0.375, 0.625, 0.191], ["Ge", 0.625, 0.375, 0.191], ["Sn", 0.875, 0.125, 0.191], ["Ge", 0.625, 0.875, 0.191], ["Sn", 0.875, 0.625, 0.191], ["Ge", 0.0041, 0.2541, 0.1518], ["Ge", 0.2459, 0.9959, 0.1518], ["Ge", 0.0041, 0.7541, 0.1518], ["Ge", 0.2459, 0.4959, 0.1518], ["Ge", 0.5041, 0.2541, 0.1518], ["Ge", 0.7459, 0.9959, 0.1518], ["Ge", 0.5041, 0.7541, 0.1518], ["Ge", 0.7459, 0.4959, 0.1518], ["Ge", 0.125, 0.125, 0.1151], ["Ge", 0.375, 0.375, 0.1151], ["Ge", 0.125, 0.625, 0.1151], ["Ge", 0.375, 0.875, 0.1151], ["Ge", 0.625, 0.125, 0.1151], ["Ge", 0.875, 0.375, 0.1151], ["Ge", 0.625, 0.625, 0.1151], ["Ge", 0.875, 0.875, 0.1151], ["Ge", 0.0053, 0.9956, 0.0776], ["Ge", 0.2428, 0.2585, 0.0807], ["Ge", 0.997, 0.5044, 0.0795], ["Ge", 0.2484, 0.749, 0.0785], ["Ge", 0.4935, 0.0038, 0.0787], ["Ge", 0.7549, 0.2499, 0.0797], ["Ge", 0.5011, 0.4971, 0.0794], ["Ge", 0.7544, 0.7526, 0.0752], ["Ge", 0.1489, 0.4081, 0.047], ["Sn", 0.3598, 0.1315, 0.0384], ["Ge", 0.1428, 0.8828, 0.0418], ["Sn", 0.344, 0.5865, 0.037], ["Ge", 0.6422, 0.3864, 0.0458], ["Sn", 0.89, 0.1375, 0.0371], ["Ge", 0.6207, 0.886, 0.0428], ["Sn", 0.8818, 0.6165, 0.0306], ["Ge", 0.0314, 0.2906, 0.0063], ["Ge", 0.2629, 0.9906, 0.9899], ["Ge", 0.0609, 0.7365, 0.001], ["Ge", 0.3606, 0.4527, 0.9799], ["Ge", 0.5228, 0.2608, 0.0099], ["Ge", 0.7108, 0.0416, 0.0063], ["Ge", 0.5035, 0.738, 0.0089], ["Ge", 0.7051, 0.5134, 0.9943], ["O", 0.3558, 0.8795, 0.4674], ["O", 0.3507, 0.8642, 0.9865], ["O", 0.7855, 0.4616, 0.5549], ["O", 0.7483, 0.7803, 0.6229], ["B", 0.8006, 0.6033, 0.7509], ["O", 0.238, 0.3026, 0.7314], ["O", 0.8009, 0.6716, 0.5534], ["O", 0.1422, 0.6161, 0.9197], ["P", 0.3809, 0.3731, 0.5804], ["B", 0.3435, 0.664, 0.5117], ["B", 0.1721, 0.2764, 0.5867], ["O", 0.8167, 0.4479, 0.8211], ["B", 0.5545, 0.4904, 0.7662], ["O", 0.0969, 0.027, 0.5506], ["B", 0.1379, 0.6658, 0.4883], ["O", 0.6083, 0.5125, 0.5816], ["O", 0.1603, 0.504, 0.7075], ["B", 0.4124, 0.9014, 0.4979], ["O", 0.4073, 0.7065, 0.5392], ["B", 0.583, 0.2423, 0.5848], ["B", 0.7023, 0.4323, 0.8133], ["O", 0.7086, 0.1541, 0.7577], ["B", 0.8562, 0.7811, 0.4764], ["B", 0.8255, 0.1447, 0.7595], ["O", 0.9936, 0.9463, 0.8122], ["B", 0.0184, 0.5009, 0.5107], ["B", 0.8349, 0.973, 0.9432], ["O", 0.1786, 0.3064, 0.8061], ["O", 0.4937, 0.7561, 0.9597], ["P", 0.8391, 0.4316, 0.4371], ["O", 0.2692, 0.3268, 0.6004], ["B", 0.8492, 0.9166, 0.5295], ["B", 0.275, 0.2844, 0.825], ["O", 0.3378, 0.5581, 0.947], ["P", 0.1636, 0.233, 0.8858], ["B", 0.996, 0.0821, 0.5405], ["B", 0.5724, 0.5931, 0.6537], ["B", 0.9748, 0.2738, 0.7394], ["O", 0.7703, 0.7116, 0.7632], ["B", 0.9825, 0.056, 0.8001], ["O", 0.6812, 0.176, 0.9207], ["O", 0.4843, 0.3646, 0.9755], ["B", 0.5668, 0.0242, 0.5918], ["O", 0.7186, 0.3702, 0.9054], ["B", 0.6354, 0.5881, 0.7136], ["B", 0.3733, 0.8091, 0.4394], ["O", 0.3604, 0.9785, 0.5197], ["O", 0.654, 0.815, 0.9258], ["B", 0.5114, 0.7622, 0.5334], ["O", 0.0341, 0.3849, 0.5106], ["O", 0.1028, 0.2176, 0.9711], ["O", 0.9566, 0.3988, 0.9818], ["O", 0.8406, 0.3606, 0.4685], ["O", 0.0721, 0.5695, 0.4858], ["O", 0.8769, 0.4708, 0.93], ["O", 0.6125, 0.1503, 0.9921], ["O", 0.7485, 0.9741, 0.9671], ["B", 0.4913, 0.6563, 0.4626], ["O", 0.3036, 0.1017, 0.4308], ["B", 0.4545, 0.3196, 0.7859], ["B", 0.2133, 0.016, 0.8624], ["B", 0.0355, 0.8118, 0.4483], ["O", 0.8341, 0.2768, 0.9482], ["B", 0.5766, 0.1682, 0.9029], ["B", 0.4195, 0.1211, 0.432], ["O", 0.8901, 0.8649, 0.4992], ["O", 0.609, 0.946, 0.616], ["O", 0.563, 0.2164, 0.871], ["B", 0.9629, 0.6955, 0.8241], ["O", 0.5127, 0.8447, 0.507], ["O", 0.2469, 0.3534, 0.9771], ["B", 0.6281, 0.189, 0.7814], ["O", 0.1491, 0.1631, 0.5937], ["O", 0.9257, 0.7636, 0.448], ["B", 0.4201, 0.0401, 0.9365], ["B", 0.7113, 0.6261, 0.4629], ["O", 0.0959, 0.1377, 0.4018], ["O", 0.0559, 0.9109, 0.4293], ["O", 0.5798, 0.6263, 0.9189], ["O", 0.7496, 0.566, 0.7214], ["B", 0.7454, 0.2725, 0.924], ["O", 0.9741, 0.5786, 0.8221], ["O", 0.2668, 0.2673, 0.8609], ["O", 0.2888, 0.3315, 0.4158], ["O", 0.6473, 0.1726, 0.8167], ["O", 0.4002, 0.6215, 0.4826], ["O", 0.1001, 0.3388, 0.5661], ["O", 0.4241, 0.9248, 0.9295], ["O", 0.6176, 0.6791, 0.86], ["B", 0.0327, 0.9357, 0.9597], ["B", 0.6499, 0.6204, 0.8891], ["O", 0.6573, 0.1484, 0.3949], ["B", 0.6831, 0.4325, 0.5714], ["P", 0.4203, 0.9874, 0.8283], ["O", 0.6121, 0.6289, 0.008], ["O", 0.1914, 0.6634, 0.9838], ["B", 0.6788, 0.8585, 0.6189], ["O", 0.0713, 0.1331, 0.8051], ["B", 0.8929, 0.3797, 0.9524], ["P", 0.235, 0.6496, 0.9432], ["O", 0.0297, 0.3272, 0.7114], ["O", 0.5218, 0.6418, 0.625], ["O", 0.4586, 0.4341, 0.7788], ["B", 0.6556, 0.7809, 0.8455], ["O", 0.3482, 0.085, 0.9619], ["O", 0.3316, 0.0244, 0.8591], ["B", 0.6167, 0.2525, 0.8415], ["O", 0.9488, 0.5588, 0.5334], ["O", 0.4709, 0.4292, 0.4178], ["P", 0.1536, 0.3832, 0.717], ["O", 0.6629, 0.7888, 0.81], ["O", 0.9454, 0.0091, 0.9505], ["O", 0.5967, 0.6039, 0.4655], ["O", 0.4845, 0.9871, 0.5691], ["O", 0.5498, 0.5519, 0.7366], ["B", 0.5315, 0.5228, 0.6106], ["O", 0.2915, 0.8113, 0.4138], ["O", 0.5831, 0.4786, 0.6447], ["O", 0.6689, 0.3151, 0.5763], ["O", 0.8817, 0.5381, 0.7682], ["O", 0.4175, 0.4733, 0.6041], ["B", 0.0674, 0.8801, 0.8316], ["O", 0.0022, 0.8232, 0.9671], ["O", 0.5337, 0.2476, 0.7701], ["O", 0.2252, 0.2589, 0.9219], ["O", 0.4677, 0.2682, 0.5882], ["O", 0.8788, 0.0826, 0.785], ["O", 0.811, 0.934, 0.9103], ["O", 0.1591, 0.9229, 0.8498], ["B", 0.7225, 0.7568, 0.5507], ["B", 0.5763, 0.7326, 0.9336], ["B", 0.7655, 0.7488, 0.7967], ["O", 0.0122, 0.301, 0.7725], ["O", 0.1203, 0.764, 0.4682], ["O", 0.8553, 0.7442, 0.82], ["O", 0.2998, 0.7629, 0.9334], ["B", 0.0409, 0.3045, 0.5365], ["O", 0.6892, 0.8706, 0.8662], ["B", 0.7165, 0.8725, 0.9007], ["O", 0.4873, 0.1151, 0.9184], ["B", 0.3783, 0.0007, 0.5547], ["O", 0.1235, 0.6312, 0.3996], ["O", 0.6136, 0.1303, 0.5923], ["B", 0.7844, 0.4675, 0.908], ["O", 0.051, 0.2874, 0.8816], ["O", 0.7548, 0.7206, 0.4801], ["O", 0.6349, 0.3671, 0.8354], ["O", 0.9954, 0.1966, 0.532], ["O", 0.2885, 0.0328, 0.5752], ["O", 0.3815, 0.2772, 0.811], ["O", 0.8868, 0.201, 0.7335], ["B", 0.4056, 0.332, 0.4235], ["O", 0.6199, 0.6063, 0.3887], ["O", 0.2267, 0.6695, 0.5122], ["O", 0.6065, 0.7339, 0.5513], ["O", 0.1418, 0.9767, 0.9624], ["O", 0.7591, 0.8707, 0.5476], ["O", 0.3645, 0.9954, 0.794], ["B", 0.0869, 0.2456, 0.7946], ["O", 0.6567, 0.4891, 0.7853], ["O", 0.7657, 0.3815, 0.4055], ["O", 0.0531, 0.7636, 0.8336], ["O", 0.4935, 0.0295, 0.426], ["B", 0.3849, 0.8339, 0.951], ["B", 0.8917, 0.5201, 0.8033], ["B", 0.1921, 0.2756, 0.9558], ["O", 0.6036, 0.6434, 0.6845], ["O", 0.8965, 0.0194, 0.539], ["B", 0.8401, 0.5622, 0.5476], ["O", 0.7514, 0.5639, 0.8902], ["O", 0.4623, 0.2329, 0.4342], ["O", 0.1563, 0.0968, 0.8825], ["O", 0.7847, 0.5559, 0.4438], ["B", 0.1782, 0.0729, 0.5723], ["O", 0.3642, 0.3915, 0.5428], ["O", 0.9614, 0.4604, 0.4212], ["O", 0.4701, 0.7379, 0.437]]}, "structure_after_r2scan": {"lattice_angstrom": [[11.592, 0.0, 0.0], [0.0, 11.592, 0.0], [0.0, 0.0, 38.191]], "sites_fractional": [["Ge", 0.0387, 0.9897, 0.3883], ["Ge", 0.2468, 0.177, 0.4003], ["Ge", 0.0235, 0.5186, 0.3807], ["Ge", 0.2253, 0.7205, 0.377], ["Ge", 0.5565, 0.0341, 0.3802], ["Ge", 0.7424, 0.2586, 0.3739], ["Ge", 0.5197, 0.4899, 0.3775], ["Ge", 0.6915, 0.7277, 0.3988], ["Ge", 0.1342, 0.366, 0.3445], ["Sn", 0.3727, 0.1243, 0.3441], ["Ge", 0.1274, 0.8686, 0.3409], ["Sn", 0.3768, 0.6121, 0.3404], ["Ge", 0.6245, 0.3724, 0.3348], ["Sn", 0.8926, 0.116, 0.3475], ["Ge", 0.6428, 0.8644, 0.3437], ["Sn", 0.8569, 0.6453, 0.348], ["Ge", 0.0076, 0.2542, 0.3048], ["Ge", 0.2473, 0.994, 0.3037], ["Ge", 0.9974, 0.7506, 0.3042], ["Ge", 0.2406, 0.4888, 0.3027], ["Ge", 0.4974, 0.2504, 0.3019], ["Ge", 0.752, 0.9984, 0.3052], ["Ge", 0.5045, 0.7571, 0.3048], ["Ge", 0.7527, 0.5039, 0.3035], ["Ge", 0.125, 0.125, 0.2668], ["Ge", 0.375, 0.375, 0.2668], ["Ge", 0.125, 0.625, 0.2668], ["Ge", 0.375, 0.875, 0.2668], ["Ge", 0.625, 0.125, 0.2668], ["Ge", 0.875, 0.375, 0.2668], ["Ge", 0.625, 0.625, 0.2668], ["Ge", 0.875, 0.875, 0.2668], ["Ge", 0.0041, 0.9959, 0.2302], ["Ge", 0.2459, 0.2541, 0.2302], ["Ge", 0.0041, 0.4959, 0.2302], ["Ge", 0.2459, 0.7541, 0.2302], ["Ge", 0.5041, 0.9959, 0.2302], ["Ge", 0.7459, 0.2541, 0.2302], ["Ge", 0.5041, 0.4959, 0.2302], ["Ge", 0.7459, 0.7541, 0.2302], ["Ge", 0.125, 0.375, 0.191], ["Sn", 0.375, 0.125, 0.191], ["Ge", 0.125, 0.875, 0.191], ["Sn", 0.375, 0.625, 0.191], ["Ge", 0.625, 0.375, 0.191], ["Sn", 0.875, 0.125, 0.191], ["Ge", 0.625, 0.875, 0.191], ["Sn", 0.875, 0.625, 0.191], ["Ge", 0.0041, 0.2541, 0.1518], ["Ge", 0.2459, 0.9959, 0.1518], ["Ge", 0.0041, 0.7541, 0.1518], ["Ge", 0.2459, 0.4959, 0.1518], ["Ge", 0.5041, 0.2541, 0.1518], ["Ge", 0.7459, 0.9959, 0.1518], ["Ge", 0.5041, 0.7541, 0.1518], ["Ge", 0.7459, 0.4959, 0.1518], ["Ge", 0.125, 0.125, 0.1151], ["Ge", 0.375, 0.375, 0.1151], ["Ge", 0.125, 0.625, 0.1151], ["Ge", 0.375, 0.875, 0.1151], ["Ge", 0.625, 0.125, 0.1151], ["Ge", 0.875, 0.375, 0.1151], ["Ge", 0.625, 0.625, 0.1151], ["Ge", 0.875, 0.875, 0.1151], ["Ge", 0.0088, 0.9918, 0.078], ["Ge", 0.2392, 0.2592, 0.0784], ["Ge", 0.9963, 0.5074, 0.0791], ["Ge", 0.2496, 0.7471, 0.0787], ["Ge", 0.4952, 0.9991, 0.0773], ["Ge", 0.7573, 0.2481, 0.08], ["Ge", 0.5003, 0.4973, 0.079], ["Ge", 0.7495, 0.7595, 0.0755], ["Ge", 0.1454, 0.413, 0.0444], ["Sn", 0.3595, 0.1262, 0.036], ["Ge", 0.17, 0.9043, 0.044], ["Sn", 0.3413, 0.5792, 0.0353], ["Ge", 0.6345, 0.3756, 0.0457], ["Sn", 0.8932, 0.1335, 0.0371], ["Ge", 0.6169, 0.881, 0.0385], ["Sn", 0.9073, 0.6556, 0.0332], ["Ge", 0.0152, 0.3005, 0.0057], ["Ge", 0.294, 0.0202, 0.9785], ["Ge", 0.0925, 0.7702, 0.0003], ["Ge", 0.3638, 0.4383, 0.9794], ["Ge", 0.5266, 0.2515, 0.0055], ["Ge", 0.717, 0.038, 0.005], ["Ge", 0.5084, 0.7224, 0.0041], ["Ge", 0.7284, 0.5357, 0.0141], ["O", 0.3543, 0.864, 0.4629], ["O", 0.3371, 0.8727, 0.9781], ["O", 0.7809, 0.4806, 0.5578], ["O", 0.6985, 0.8246, 0.6261], ["B", 0.7265, 0.6296, 0.7442], ["O", 0.2326, 0.2878, 0.727], ["O", 0.786, 0.6893, 0.5618], ["O", 0.1267, 0.5957, 0.925], ["P", 0.3653, 0.3876, 0.5683], ["B", 0.3448, 0.6498, 0.5098], ["B", 0.1568, 0.284, 0.5763], ["O", 0.7648, 0.4761, 0.8128], ["B", 0.4922, 0.5056, 0.764], ["O", 0.0735, 0.0391, 0.5422], ["B", 0.1332, 0.6636, 0.4864], ["O", 0.592, 0.5244, 0.578], ["O", 0.1906, 0.4652, 0.6842], ["B", 0.3994, 0.8924, 0.4947], ["O", 0.4013, 0.6981, 0.5377], ["B", 0.5727, 0.2619, 0.5803], ["B", 0.6485, 0.4625, 0.8091], ["O", 0.6995, 0.1867, 0.7541], ["B", 0.8514, 0.7663, 0.4779], ["B", 0.8157, 0.1732, 0.7551], ["O", 0.9856, 0.9666, 0.8028], ["B", 0.9894, 0.5208, 0.5112], ["B", 0.847, 0.9723, 0.9422], ["O", 0.1666, 0.3277, 0.8038], ["O", 0.4871, 0.7538, 0.9561], ["P", 0.8452, 0.4047, 0.434], ["O", 0.263, 0.3217, 0.5871], ["B", 0.8324, 0.9204, 0.5272], ["B", 0.258, 0.2891, 0.8226], ["O", 0.3288, 0.5406, 0.9461], ["P", 0.1471, 0.2496, 0.884], ["B", 0.9706, 0.0945, 0.5341], ["B", 0.5152, 0.6076, 0.6484], ["B", 0.9712, 0.2906, 0.7337], ["O", 0.6918, 0.7354, 0.7571], ["B", 0.9726, 0.0788, 0.7939], ["O", 0.6886, 0.1611, 0.9121], ["O", 0.4903, 0.355, 0.9715], ["B", 0.5294, 0.0529, 0.5859], ["O", 0.7368, 0.3539, 0.8968], ["B", 0.555, 0.605, 0.7102], ["B", 0.375, 0.7931, 0.4358], ["O", 0.3363, 0.9693, 0.5135], ["O", 0.6541, 0.8219, 0.9262], ["B", 0.4998, 0.7631, 0.5337], ["O", 0.9723, 0.4047, 0.5097], ["O", 0.0685, 0.2668, 0.9632], ["O", 0.9, 0.3947, 0.9907], ["O", 0.8582, 0.2976, 0.4533], ["O", 0.0573, 0.5744, 0.4867], ["O", 0.8094, 0.4745, 0.942], ["O", 0.6207, 0.145, 0.9878], ["O", 0.7669, 0.9644, 0.9681], ["B", 0.4943, 0.638, 0.4606], ["O", 0.3115, 0.09, 0.433], ["B", 0.4276, 0.3172, 0.7831], ["B", 0.1736, 0.0265, 0.862], ["B", 0.0284, 0.8045, 0.4465], ["O", 0.816, 0.2688, 0.9479], ["B", 0.5867, 0.1528, 0.8932], ["B", 0.4279, 0.1095, 0.4315], ["O", 0.8761, 0.8543, 0.5], ["O", 0.5394, 0.9628, 0.6097], ["O", 0.5567, 0.2329, 0.8691], ["B", 0.9257, 0.7234, 0.8115], ["O", 0.4997, 0.8429, 0.5066], ["O", 0.2556, 0.3295, 0.9778], ["B", 0.6207, 0.2159, 0.7789], ["O", 0.1216, 0.1754, 0.5855], ["O", 0.9188, 0.7573, 0.4484], ["B", 0.4365, 0.0157, 0.9214], ["B", 0.7163, 0.5973, 0.465], ["O", 0.1036, 0.1275, 0.3988], ["O", 0.0478, 0.8991, 0.4251], ["O", 0.5686, 0.6446, 0.9096], ["O", 0.6711, 0.5893, 0.7156], ["B", 0.7485, 0.2596, 0.9181], ["O", 0.9223, 0.6055, 0.8114], ["O", 0.2506, 0.2725, 0.8583], ["O", 0.2948, 0.3184, 0.4134], ["O", 0.6471, 0.2088, 0.814], ["O", 0.4103, 0.6052, 0.4826], ["O", 0.089, 0.3514, 0.5558], ["O", 0.4116, 0.9007, 0.9185], ["O", 0.6508, 0.6923, 0.8539], ["B", 0.0543, 0.9638, 0.9577], ["B", 0.6527, 0.63, 0.8839], ["O", 0.6576, 0.1433, 0.3906], ["B", 0.6762, 0.4483, 0.5722], ["P", 0.3672, 0.9724, 0.8236], ["O", 0.6218, 0.6184, 0.9939], ["O", 0.1968, 0.6608, 0.9851], ["B", 0.6211, 0.8915, 0.6187], ["O", 0.061, 0.1555, 0.8], ["B", 0.8462, 0.3768, 0.9592], ["P", 0.2281, 0.6339, 0.9441], ["O", 0.0315, 0.3318, 0.7047], ["O", 0.4846, 0.656, 0.6169], ["O", 0.4095, 0.43, 0.7753], ["B", 0.6529, 0.8065, 0.844], ["O", 0.3813, 0.0846, 0.9455], ["O", 0.2907, 0.0276, 0.8551], ["B", 0.5998, 0.2789, 0.8392], ["O", 0.9316, 0.5926, 0.5335], ["O", 0.4747, 0.4196, 0.4164], ["P", 0.1631, 0.3658, 0.7056], ["O", 0.6379, 0.8299, 0.8094], ["O", 0.955, 0.0174, 0.948], ["O", 0.6008, 0.5857, 0.4607], ["O", 0.4641, 0.0352, 0.557], ["O", 0.4754, 0.5671, 0.7344], ["B", 0.5053, 0.5355, 0.604], ["O", 0.2995, 0.8025, 0.4084], ["O", 0.5414, 0.4943, 0.6396], ["O", 0.6658, 0.3314, 0.5786], ["O", 0.816, 0.5698, 0.7593], ["O", 0.3948, 0.4826, 0.5947], ["B", 0.0381, 0.8961, 0.8264], ["O", 0.0509, 0.8453, 0.9622], ["O", 0.5181, 0.2597, 0.7678], ["O", 0.2137, 0.2731, 0.9195], ["O", 0.4627, 0.292, 0.5705], ["O", 0.8683, 0.1093, 0.7801], ["O", 0.8169, 0.9338, 0.9097], ["O", 0.1069, 0.9372, 0.8526], ["B", 0.7076, 0.7722, 0.5548], ["B", 0.5712, 0.7405, 0.9293], ["B", 0.7216, 0.7827, 0.7883], ["O", 0.0084, 0.3234, 0.7662], ["O", 0.1178, 0.7597, 0.465], ["O", 0.8318, 0.7854, 0.8009], ["O", 0.2906, 0.7432, 0.9305], ["B", 0.0067, 0.3187, 0.5315], ["O", 0.6791, 0.8908, 0.8674], ["B", 0.715, 0.8819, 0.9013], ["O", 0.518, 0.0608, 0.9], ["B", 0.3546, 0.0157, 0.5461], ["O", 0.1229, 0.6249, 0.397], ["O", 0.5897, 0.1506, 0.5918], ["B", 0.762, 0.4616, 0.9089], ["O", 0.0395, 0.3122, 0.8793], ["O", 0.7579, 0.6937, 0.4816], ["O", 0.5884, 0.3944, 0.8322], ["O", 0.9636, 0.21, 0.5276], ["O", 0.265, 0.0477, 0.5667], ["O", 0.3607, 0.2626, 0.8076], ["O", 0.8776, 0.2252, 0.7284], ["B", 0.4113, 0.3207, 0.4214], ["O", 0.6252, 0.5966, 0.385], ["O", 0.2291, 0.6589, 0.5067], ["O", 0.5926, 0.7468, 0.5539], ["O", 0.15, 0.0306, 0.9633], ["O", 0.7436, 0.8833, 0.5475], ["O", 0.2942, 0.9514, 0.7927], ["B", 0.0772, 0.2686, 0.79], ["O", 0.5932, 0.5209, 0.7828], ["O", 0.7646, 0.3876, 0.4005], ["O", 0.0187, 0.7799, 0.8253], ["O", 0.4999, 0.0182, 0.4234], ["B", 0.3725, 0.8246, 0.945], ["B", 0.8351, 0.5499, 0.794], ["B", 0.1778, 0.2915, 0.9531], ["O", 0.5158, 0.6551, 0.6806], ["O", 0.8732, 0.0295, 0.5314], ["B", 0.8292, 0.5858, 0.5517], ["O", 0.7385, 0.5539, 0.8887], ["O", 0.4696, 0.2217, 0.4313], ["O", 0.1293, 0.1141, 0.8826], ["O", 0.791, 0.5114, 0.4538], ["B", 0.1534, 0.0843, 0.5644], ["O", 0.3406, 0.4221, 0.5321], ["O", 0.9622, 0.4563, 0.4195], ["O", 0.4684, 0.7169, 0.4342]]}, "definitions": "The barrier for holes is the channel's valence edge less the insulator's, and that for electrons is the insulator's conduction edge less the channel's. By our own rule, the glass's valence edge passes over one filled level for every 20 anions, which in oxides usually puts it 0.2 to 0.7 eV under the highest, and with nitrogen can put it further. Its conduction edge passes over up to as many empty levels that are spread over fewer than ten atoms.", "notes_on_the_results": {"caveats": ["The channel has next to no gap in this calculation, and any that the real one has would lower the barrier for electrons."]}, "run_times": ["r²SCAN and HSE06 on the channel's crystal in our DFT code (8 atoms): 55 s on 16 vCPUs (Intel Xeon).", "melt, quench and vibrations of the glass with PET-MAD, 6 runs (130 atoms): 2,866 to 3,003 s each on 4 vCPUs (AMD EPYC).", "r²SCAN relaxation of the glass in our DFT code, with no result: 2,467 s on 16 vCPUs (Intel Xeon).", "r²SCAN relaxation of the glass in our DFT code, 5 runs (130 atoms): 525 to 730 s each on 16 vCPUs (AMD EPYC, Intel Xeon).", "levels of the glass in our DFT code, once with HSE06 and twice with dielectric-dependent PBE0, 5 runs (130 atoms): 299 to 601 s each on 16 vCPUs (AMD EPYC, Intel Xeon).", "melt and quench of the insulator on the channel with PET-MAD, 10 runs (265 atoms): 788 to 1,623 s each on 16 vCPUs (AMD EPYC, Intel Xeon).", "r²SCAN relaxation of the stack in our DFT code, 10 runs (265 atoms): 367 to 984 s each on 16 vCPUs (AMD EPYC, Intel Xeon)."]}